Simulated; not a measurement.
{"formula": "Cu2MgSiS4", "space_group": "Pmn2_1", "property": "point defect", "of": {"defect": "Li on Mg's site"}, "method": {"name": "HSE06 supercell at one k-point, with the atoms held where r²SCAN left them after a search in PBEsol, and corrected for its size", "program": "VASP 6.6.1, with our DFT code for the band gap and the permittivities, and pydefect 0.10.1 for the correction", "known_error": "Only two deep acceptors' levels were checked, which were 0.06 and 0.13 eV deeper than measured."}, "notes": ["Charges from +1 to −1 were calculated, in a supercell of 64 atoms whose images lie 11.7 Å apart. There, at one mean-value k-point, away from Γ, VASP relaxed six defect structures with PBEsol, and then, with r²SCAN, the best at each charge that the defect held. A relaxation stops, often at its first step in the second functional, once it is predicted to gain under 4 meV more in the first or 8 meV in the second, and that gain is counted. One that runs out of steps may have up to 50 meV left. The size correction (after Kumagai and Oba) uses a static permittivity of 7.8 to 8.3 by axis.", "Only the nearest neighbours are listed, so longer bonds may be left out.", "The remaining notes are on the crystal's structure and ground state.", "r²SCAN puts Cu's and Ag's filled d levels too high, so such a compound's gap is typically 0.6 to 1.1 eV too narrow, and can close."], "caution": "Some of these results are doubtful; see the notes after them.", "values": {"host_band_gap_eV": 3.06, "stable_charges": [0, -1], "transition_levels": [{"charges": "0/-1", "above_valence_band_eV": null, "below_conduction_band_eV": null}]}, "structure": {"cell": {"a": 7.543, "b": 6.406, "c": 6.17}, "sites": [["Cu", "4b", 0.2479, 0.1766, 0], ["Mg", "2a", 0, 0.3439, 0.4897], ["Si", "2a", 0, 0.678, 0.9919], ["S", "2a", 0, 0.3587, 0.889], ["S", "2a", 0, 0.6953, 0.3389], ["S", "4b", 0.2284, 0.8379, 0.8691]], "relaxed_in": "r²SCAN", "starting_structure": "a measured one from the Crystallography Open Database"}, "ground_state": {"method": "r²SCAN", "program": "our DFT code", "energy_above_hull_meV_per_atom": 2, "magnetic_order": "none"}, "notes_on_the_results": {"notes": ["VASP then ran HSE06 on two of the defect's structures and on the perfect cell, with the atoms held. Those are the states that were stable in r²SCAN or might become so, and the hybrid hasn't tested any other charge. The valence-band top is the perfect cell's highest level, moved by r²SCAN's step from its k-point to the true top, and the gap of 3.1 eV is HSE06's by our DFT code.", "A carrier is widely spread in the hybrid. In so small a cell its exchange with itself and the size correction then make its level too deep, so that isn't settled. In our tests such acceptors came out 0.15 to 0.35 eV deeper than measured.", "As the Fermi level rises through the gap, the defect's charge goes from 0 to −1. (0/−1) isn't settled, and came out 0.24 eV above the valence-band top and 2.83 eV below the conduction-band bottom. No positive state was found to be stable in the gap.", "Counting from the valence-band top, the study from r²SCAN's energies, in the same gap, has (0/−1) shallow, about 0.21 eV from the valence-band top by a hydrogen-like model.", "At a charge of −1, it has 4 S at 2.40 to 2.44 Å, where Mg had 4 S at 2.44 to 2.47 Å. At a charge of 0, with one unpaired electron, it has 4 S at 2.40 to 2.44 Å, where Mg had 4 S at 2.44 to 2.47 Å.", "At a charge of 0 a carrier has a wide orbital, which in so small a cell gains up to 0.11 eV too much by exchange with itself, so it may be bound that much less.", "HSE06 often makes so wide a gap too narrow, by a few tenths of an eV or, in the widest, by over 2 eV, so levels may lie further from one edge or both than is given, and one just inside the true gap may be missed."]}, "run_times": {"this_property": ["Our DFT code, r²SCAN single point (16 atoms, 36 k-points): 9 s on 4 vCPUs (AMD EPYC).", "Our DFT code, HSE06 single point with band energies (16 atoms, 36 k-points, bands at 3 k-points): 84 s on 16 vCPUs (AMD EPYC).", "Our DFT code, r²SCAN single point with band energies (16 atoms, 64 k-points, bands at 4 k-points): 11 s on 4 vCPUs (AMD EPYC).", "Our DFT code, r²SCAN DFPT Γ-point phonons, permittivity and Born charges with their ground state (16 atoms, 54 k-points, further k-points of its own for the field's response): 63 s on 16 vCPUs (AMD EPYC).", "pydefect, finite-size charge corrections, 6 runs: 2 to 3 s each on 4 vCPUs, summing to 13 s.", "Its runs, timed or not, include those on the perfect crystal, and the semilocal search for the defect's structures."]}}